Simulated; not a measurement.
{"formula": "Y6NbO12", "space_group": "R-3", "property": "electronic permittivity and Born charges", "method": {"name": "HSE06 perturbation theory, with the ions held, on the structure from r²SCAN, in its magnetic order and averaged over that order's domains", "program": "dft", "known_error": "In our tests of HSE06 on 15 magnetic insulators, beside four in which it gave no value or didn't finish, the electronic permittivity was typically 6% from the measured one, and no crystal's mean error was much over 10%, except in two compounds of Eu, whose values were 20 and 51% too high."}, "notes": ["The structure's stability wasn't tested in HSE06.", "The remaining notes are on the crystal's structure and ground state.", "Where the moments lie on non-metals, the gap in r²SCAN can be far narrower than a hybrid functional's.", "r²SCAN can choose the wrong magnetic order, or give one to a crystal that really has none."], "caution": "Some of these results are doubtful; see the notes after them.", "values": {"electronic_permittivity": null, "refractive_index": null, "principal_refractive_indices": null, "birefringence": null, "reflectance_below_the_gap": null, "electronic_polarisability_Å3_per_formula_unit": null, "electronic_permittivity_tensor": null, "born_charges_e": null}, "structure": {"cell": {"a": 9.787, "c": 9.3}, "sites": [["Y", "18f", 0.0515, 0.2609, 0.6499], ["Nb", "3a", 0, 0, 0], ["O", "18f", 0.0402, 0.2255, 0.3996], ["O", "18f", 0.0405, 0.1925, 0.8894]], "relaxed_in": "r²SCAN", "starting_structure": "a calculated one from the Alexandria database"}, "ground_state": {"method": "r²SCAN", "program": "dft", "energy_above_hull_meV_per_atom": 25, "magnetic_order": "antiferromagnetic"}, "notes_on_the_results": {"notes": ["The numbers that follow are only as calculated, and are too unsure to count as results. The response to a field didn't converge with the k-points of our usual mesh, and a run on a finer one gave no result.", "Electronic permittivity ε∞, with the ions held: 4.91 in the plane of a and b and 4.29 along c, with a mean of 4.70. Well below the gap and above the vibrations, the mean gives a refractive index of 2.168, and the birefringence is 0.144, with the lower index for a field along c.", "Born charges in e, as means over directions: Y +3.79 (principal values +2.98, +3.75 and +4.65), Nb +6.57 (principal values +5.23, +7.24 and +7.24), O1 −2.32 (principal values −2.96, −2.19 and −1.82), O2 −2.57 (principal values −3.90, −2.05 and −1.75).", "Where the gap without exact exchange is narrow or closed, as it is here, HSE06's electronic permittivity can be far off.", "The remaining notes are on the crystal's structure and ground state.", "In its magnetic order, a distortion strains the crystal by up to 2.1% and shifts atoms by up to 0.09 Å, which is averaged out in the structure that is given."]}, "run_times": {"this_property": ["HSE06 single point (38 atoms, 18 k-points, spin-polarised): 12 min on 16 vCPUs (AMD EPYC).", "HSE06 DFPT permittivity and Born charges with their ground state (38 atoms, 18 k-points, spin-polarised): 71 min on 32 vCPUs (AMD EPYC).", "PBEsol single point, 2 runs (38 atoms, spin-polarised): 9 s (24 k-points) and 42 s (100 k-points) on 16 vCPUs (AMD EPYC).", "PBEsol single point with band energies, 3 runs (38 atoms, 100 k-points, spin-polarised): from 46 s (bands at 15 k-points) to 78 s (bands at 144 k-points) on 16 vCPUs (AMD EPYC), summing to 3.1 min.", "HSE06 DFPT permittivity and Born charges with their ground state, unfinished (38 atoms, 72 k-points, spin-polarised): 20 h on 32 vCPUs (AMD EPYC).", "Together these used 682 vCPU-hours."]}}